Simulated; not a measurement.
{"formula": "CaBi2RuO8", "space_group": "P2/m", "property": "relaxed structure and formation energy", "method": {"name": "r²SCAN", "program": "dft", "known_error": "On oxides and halides in our tests, it missed measured formation enthalpies by 0.07 eV per atom and volumes by 1% on average. Its competing phases and elements may have used any of our builds. Put on one zero, their energies agreed within 0.13 meV per atom in nine of ten, but about one magnetic run in fifty ended in another state."}, "notes": ["A learned potential took the relaxation's first steps, and DFT finished it. No distortion of lower symmetry was looked for, except any that an order of spins or orbitals brings, so the crystal may be unstable against one.", "The values with spin–orbit coupling rest on a further run, with no atom moved and the spins started along c. All the others leave it out. In our tests on four compounds of Pb, formation energies lay 0.12 eV per atom below measured enthalpies on average without the coupling, and 0.03 below with it.", "The hull is built from a list of measured and predicted phases of these elements, in the same method. Most of those were relaxed by a learned potential and then loosely by DFT, which in a few left the potential's cell as it was.", "In our tests the cohesive energies of 22 transition metals missed by 0.4 eV per atom on average, and a compound carries its elements' errors in proportion.", "Without spin–orbit coupling, which lowers free atoms of Tl, Pb, Bi and Po, the cohesive energy is too high.", "A label such as O1 counts that element's sites, in the structure's order.", "The formation energy is relative to fcc Ca, rhombohedral Bi, hcp Ru and O₂ molecules.", "Our list of phases has no other structure of this formula, so none was compared.", "Without a U, r²SCAN can turn an insulating oxide or halide with moments into a metal.", "The magnetic orders were compared without spin–orbit coupling, which is strong on Ru, and can change which is lowest.", "r²SCAN can give a metal moments that are too large, or that the real one lacks, and can choose the wrong order."], "caution": "Some of these results are doubtful; see the notes after them.", "values": {"formation_energy_eV_per_atom": -1.376, "energy_above_hull_meV_per_atom": 94, "cohesive_energy_eV_per_atom": 4.35, "band_gap_eV": 0.0, "states_at_fermi_level_per_eV_per_atom": 0.03, "unenhanced_sommerfeld_coefficient_mJ_per_K2_per_mol_of_atoms": 0.07, "density_g_per_cm3": 7.09, "volume_Å3_per_atom": 13.42, "magnetic_order": "antiferromagnetic", "kind_of_order_is_decided_in_this_method": true, "net_moment_μB_per_formula_unit": 0.0, "formation_energy_with_spin_orbit_eV_per_atom": -1.297, "band_gap_with_spin_orbit_eV": 0.0, "states_at_fermi_level_with_spin_orbit_per_eV_per_atom": 0.02, "dimensions_of_bonding": 3, "is_polar": false, "nearest_neighbours_Å": {"Ru–O": 1.95, "Bi–O": 2.13, "Ca–O": 2.23}, "neighbours": {"Ca": "6 O (2 at 2.23 and 4 at 2.30 Å) [CaO₆ octahedron, angles 68 to 112°]", "Bi": "6 O (2 at 2.13, 2 at 2.14 and 2 at 2.24 Å) [BiO₆ octahedron, angles 74 to 101°]", "Ru": "6 O (4 at 1.95 and 2 at 2.01 Å) [RuO₆ octahedron, angles 83 to 97°]", "O1": "2 Bi at 2.14 Å and 1 Ca at 2.23 Å", "O2": "1 Ru at 2.01 Å and 2 Bi at 2.24 Å", "O3": "1 Ru at 1.95 Å, 1 Bi at 2.13 Å and 1 Ca at 2.30 Å"}, "shortest_distances_of_other_pairs_Å": {"Bi–Bi": 3.32, "Ca–Ru": 3.37, "Bi–Ru": 3.79, "Ca–Bi": 3.81}, "lowest_mixture_of_other_formulas": [{"formula": "Ca3BiRu4O14", "space_group": "R-3m", "share_of_atoms": 0.458, "formation_energy_eV_per_atom": -1.84, "structure_is_by_analogy": true}, {"formula": "BiO2", "space_group": "C2/c", "share_of_atoms": 0.375, "formation_energy_eV_per_atom": -1.1, "structure_is_from": "the Materials Project"}, {"formula": "Ca2Bi2O7", "space_group": "Imma", "share_of_atoms": 0.115, "formation_energy_eV_per_atom": -1.86, "structure_is_by_analogy": true}, {"formula": "O2", "space_group": "C2/m", "share_of_atoms": 0.052, "formation_energy_eV_per_atom": -0.028, "structure_is_from": "the Materials Project"}], "energy_above_that_mixture_meV_per_atom": 94}, "structure": {"cell": {"a": 4.887, "b": 6.739, "c": 4.892, "beta": 91.77}, "sites": [["Ca", "1a", 0, 0, 0], ["Bi", "2l", 0.5, 0.2537, 0.5], ["Ru", "1b", 0, 0.5, 0], ["O", "2m", 0.3157, 0, 0.6806], ["O", "2n", 0.2836, 0.5, 0.7112], ["O", "4o", 0.1905, 0.2832, 0.1867]], "relaxed_in": "r²SCAN", "before_relaxation": {"source": "a calculated one from the Alexandria database", "space_group": "P2/m", "cell": {"a": 5.015, "b": 6.85, "c": 5.05, "beta": 91.08}, "sites": [["Ca", "1a", 0, 0, 0], ["Bi", "2l", 0.5, 0.251, 0.5], ["Ru", "1b", 0, 0.5, 0], ["O", "2m", 0.3051, 0, 0.6741], ["O", "2n", 0.2497, 0.5, 0.7205], ["O", "4o", 0.1983, 0.2889, 0.1731]]}}, "notes_on_the_results": {"notes": ["The states at the Fermi level are averaged over about 0.1 eV. Its bands overlap so little that this average may be what gives it most of them, so they and the Sommerfeld coefficient are only rough.", "The crystal's structure is within 0.1 Å of space group Cmmm.", "Through its 6 O, Ca shares edges with 2 Ru, and corners with 8 Bi. Through its 6 O, Bi shares edges with 2 Bi, and corners with 4 Ca and 4 Ru. Through its 6 O, Ru shares edges with 2 Ca, and corners with 8 Bi.", "Any gap is under 0.05 eV, as the valence and conduction bands touch or nearly do.", "With spin–orbit coupling any gap is at most 0.02 eV."]}, "run_times": {"relaxation_and_ground_state": ["The learned potential PET-MAD, first guess at the structure, which DFT may not use (12 atoms): 19 s on 4 vCPUs (Intel Xeon).", "r²SCAN single point, 2 runs (12 atoms): 8 s (180 k-points, light settings) and 15 s (60 k-points, spin-polarised) on 4 vCPUs (AMD EPYC).", "r²SCAN single point, 11 runs (spin-polarised): from 7 s (12 atoms, 200 k-points, light settings) to 21 s (24 atoms, 120 k-points) on 16 vCPUs (AMD EPYC), summing to 2.5 min.", "r²SCAN relaxation, 3 runs (spin-polarised): from 18 s (24 atoms, 54 k-points, 6 steps) to 31 s (12 atoms, 240 k-points, 10 steps) on 16 vCPUs (AMD EPYC), summing to 75 s.", "r²SCAN single point with band energies, 4 runs (24 atoms, 120 k-points, spin-polarised): from 20 s (bands at 18 k-points) to 38 s (bands at 134 k-points) on 16 vCPUs (AMD EPYC), summing to 1.8 min.", "r²SCAN single point with density of states (24 atoms, 54 k-points, 432-point k-mesh for the density of states, spin-polarised): 30 s on 16 vCPUs (AMD EPYC).", "r²SCAN+SOC single point with density of states (24 atoms, 54 k-points, 432-point k-mesh for the density of states): 7.9 min on 16 vCPUs (AMD EPYC).", "r²SCAN+SOC single point with band energies (24 atoms, 54 k-points, bands at 13 k-points): 42 s on 16 vCPUs (AMD EPYC).", "Together these used 4.0 vCPU-hours."]}}